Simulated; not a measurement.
{"formula": "YFeRuSi2", "space_group": "I-4m2", "property": "Bader charges", "method": {"name": "r²SCAN, with Bader's analysis of the density", "program": "our DFT code", "known_error": "In our tests on over 100 crystals, our DFT code's and VASP's mean charges of an element differed by 0.01 e in the median, and by about 0.3 e at most, in perchlorates, where our DFT code's match a calculation with all the electrons."}, "notes": ["A Bader charge is not an oxidation state: in a salt it's usually smaller, and in an alloy it also counts how the atoms share the space.", "Our own script averages the atoms' charges, and gives any maximum of the density on a bond between two like atoms of a non-metal or metalloid to those atoms.", "Electrons between the atoms, as in an electride, count as an atom's unless the density has a maximum there.", "The remaining notes are on the crystal's structure and ground state.", "r²SCAN puts the magnetic metals Cr, Fe and Co too low in energy beside many of their compounds, so one that has been made can seem unstable, most of all where that element is among its competing phases.", "r²SCAN can give a metal moments that are too large, or that the real one lacks, and can choose the wrong order."], "caution": "The crystal's structure or ground state is in some doubt; see the notes after the results.", "values": {"mean_charges_e": {"Y": 1.73, "Fe": 0.08, "Ru": -1.14, "Si": -0.34}, "mean_basin_volumes_Å3": {"Y": 14.6, "Fe": 12.9, "Ru": 19.7, "Si": 16.3}}, "structure": {"cell": {"a": 3.959, "c": 10.183}, "sites": [["Y", "2a", 0, 0, 0], ["Fe", "2c", 0, 0.5, 0.25], ["Ru", "2d", 0, 0.5, 0.75], ["Si", "4e", 0, 0, 0.3792]], "relaxed_in": "r²SCAN", "starting_structure": "a calculated one from the Alexandria database"}, "ground_state": {"method": "r²SCAN", "program": "our DFT code", "energy_above_hull_meV_per_atom": 27, "magnetic_order": "antiferromagnetic"}, "notes_on_the_results": {"notes": ["The remaining notes are on the crystal's structure and ground state.", "In its magnetic order, a distortion strains the crystal by up to 0.5% and shifts atoms by up to 0.02 Å, which is averaged out in the structure that is given."]}, "run_times": {"this_property": ["Our DFT code, r²SCAN single point with Bader charges (10 atoms, 675 k-points, spin-polarised): 51 s on 16 vCPUs (AMD EPYC)."]}}